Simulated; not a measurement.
{"formula": "LaCuOS", "space_group": "P4/nmm", "property": "relaxed structure and ground state", "method": {"name": "vdW-DF3-opt2", "program": "VASP 6.6.1", "in_general": "The crystal is relaxed with density functional theory in VASP, a plane-wave PAW code, using vdW-DF3-opt2, a nonlocal van der Waals functional, with spin. DFT starts from a learned potential's guess (PET-MAD or PET-OMat) where that lies near the starting structure, and from the starting structure too where the guess goes far. A few collinear magnetic orders are tried wherever a moment survives, and the relaxation keeps the starting symmetry unless such an order lowers it. All this is at 0 K, for perfectly ordered crystals, without zero-point energy, spin–orbit coupling or a Hubbard U. VASP gives the energies, forces and stresses, and our own optimiser moves the atoms and the cell, with the stress corrected for the finite cutoff."}, "structure": {"origin_choice": 2, "cell": {"a": 3.968, "c": 8.427}, "sites": [["La", "2c", 0.25, 0.25, 0.3498], ["Cu", "2a", 0.75, 0.25, 0], ["O", "2b", 0.75, 0.25, 0.5], ["S", "2c", 0.25, 0.25, 0.8375]], "relaxed_in": "vdW-DF3-opt2", "starting_structure": "a measured one from the Crystallography Open Database", "before_relaxation": {"space_group": "P4/nmm", "origin_choice": 2, "cell": {"a": 3.996, "c": 8.517}, "sites": [["La", "2c", 0.25, 0.25, 0.3522], ["Cu", "2a", 0.75, 0.25, 0], ["O", "2b", 0.75, 0.25, 0.5], ["S", "2c", 0.25, 0.25, 0.839]]}}, "values": {"volume_Å3_per_atom": 16.59, "density_g_per_cm3": 6.27, "formation_energy_eV_per_atom": -2.192, "band_gap_eV": 1.66, "least_direct_gap_eV": 1.66, "magnetic_order": "none"}, "measured": ["Measured at an unlisted temperature: a = 3.996 Å and c = 8.517 Å (Ueda and Hosono, Thin Solid Films 411, 115, 2002; COD 1532334). The relaxed volume is 2.4% smaller. In the measured cell, the relaxed fractional coordinates put every atom within 0.02 Å of its measured place."], "notes_on_the_results": {"notes": ["Relaxed LaCuOS: space group P4/nmm, 8 atoms in the primitive cell, 16.59 Å³ per atom, 6.27 g/cm³", "Neighbours: La has 4 O at 2.35 Å and 4 S at 3.22 Å. Cu has 4 S at 2.41 Å and 4 Cu at 2.81 Å [CuS₄ tetrahedron]. O has 4 La at 2.35 Å. S has 4 Cu at 2.41 Å and 4 La at 3.22 Å. The shortest La–Cu distance is 3.55 Å and La–La 3.78 Å.", "Formation energy: −2.192 eV per atom, from double hcp La (space group P6_3/mmc), fcc Cu (space group Fm-3m), O₂ molecules and orthorhombic S₈ (space group Fddd).", "Magnetism: no moments survive from a start with parallel spins.", "Band gap (vdW-DF3-opt2): 1.66 eV, direct, at Γ."]}, "run_times": {"this_calculation": ["VASP, vdW-DF3-opt2 single point, 2 runs (8 atoms): 51 s (75 k-points, spin-polarised, light settings) and 58 s (144 k-points) on 16 vCPUs.", "The learned potential PET-OMat, finite-difference Hessian to precondition DFT's relaxation (8 atoms): 10 s on 4 vCPUs (AMD EPYC).", "VASP, vdW-DF3-opt2 relaxation (8 atoms, 75 k-points, 3 steps): 1.7 min on 16 vCPUs (AMD EPYC).", "VASP, vdW-DF3-opt2 single point with band energies (8 atoms, 64 k-points, bands at 66 k-points): 66 s on 16 vCPUs (AMD EPYC).", "Together these used 74 vCPU-minutes."]}}